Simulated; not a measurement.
{"series": "BH2OH* → BHOH* + H*, on the clean faces of conductors", "what_changes": "the face", "about": "These values are gathered from the members' own records, and the series may have further members that aren't given here. A pair of members is compared in the methods that have both. The methods disagree on it if two put it in opposite orders, each by more than any stated margin, and it's otherwise too close to tell if one is within that margin. Signs are counted likewise. A percentage is null where the mean size is within the margin. Agreement between methods doesn't show that they're right.", "quantities": [{"quantity": "the reaction's energy, in eV", "methods_and_checks": ["Plane-wave PAW DFT. rev-vdW-DF2 made the structures and vibrations, from starts that learned potentials proposed, and r²SCAN+rVV10, optB88-vdW and RPBE are single points on those structures. optB88-vdW is close kin to rev-vdW-DF2, so their agreement shows little, and RPBE has no dispersion, so it binds large fragments too weakly. A star marks what is adsorbed. Each fragment is alone in its cell on a clean face, where a film that grows is crowded and rough. Energies are electronic, with no zero-point energy unless they say so. Against 9 binding energies of H, O and small molecules on Ru, Rh and Ir, derived from measurements, the mean absolute error was 0.33 eV (29% of the mean size) in rev-vdW-DF2, 0.49 (43%) in r²SCAN+rVV10, 0.33 (29%) in optB88-vdW and 0.29 (25%) in RPBE. In rev-vdW-DF2, all of them were too strong. RPBE's error is mostly that of NH₃ and two alkanes, which it binds too weakly or not at all. In rev-vdW-DF2, 7 differences between them of over 0.2 eV (0.61 on average) were 25% off, and 100% had the right sign. So rev-vdW-DF2 missed our pass mark (0.2 eV and 25%, with differences under 50% off and 85% right in sign). Trends between faces are barely tested. No measured case had a halogen, a precursor or a large ligand, or was on Mo or a compound."], "members": [{"member": "Mo(110)", "rev-vdW-DF2": -0.05, "r²SCAN+rVV10": -0.09, "optB88-vdW": -0.03, "RPBE": -0.19}, {"member": "Mo(111)", "rev-vdW-DF2": -0.21, "r²SCAN+rVV10": -0.29, "optB88-vdW": -0.19, "RPBE": -0.26}, {"member": "Mo(321)", "rev-vdW-DF2": -0.53, "r²SCAN+rVV10": -0.66, "optB88-vdW": -0.49, "RPBE": -0.65}, {"member": "Ru(0001)", "rev-vdW-DF2": -0.22, "r²SCAN+rVV10": -0.19, "optB88-vdW": -0.21, "RPBE": -0.32}, {"member": "W(110)", "rev-vdW-DF2": -0.1, "r²SCAN+rVV10": -0.19, "optB88-vdW": -0.08, "RPBE": -0.28}], "agreement": {"margin": 0.05, "all methods but RPBE": {"on_each_member's_sign": {"agree": 4, "disagree": 0, "too_close_to_tell": 1}, "on_each_pair's_order": {"agree": 7, "disagree": 0, "too_close_to_tell": 3}}, "all methods": {"on_each_member's_sign": {"agree": 4, "disagree": 0, "too_close_to_tell": 1}, "on_each_pair's_order": {"agree": 6, "disagree": 1, "too_close_to_tell": 3}}, "r²SCAN+rVV10 against rev-vdW-DF2": {"on_each_member's_sign": {"agree": 4, "disagree": 0, "too_close_to_tell": 1}, "on_each_pair's_order": {"agree": 7, "disagree": 0, "too_close_to_tell": 3}, "mean_difference": -0.062, "mean_absolute_difference_as_percent_of_the_mean_size": 33.3, "mean_absolute_difference_in_changes_between_members_as_percent_of_their_mean_size": 34.3}, "optB88-vdW against rev-vdW-DF2": {"on_each_member's_sign": {"agree": 4, "disagree": 0, "too_close_to_tell": 1}, "on_each_pair's_order": {"agree": 8, "disagree": 0, "too_close_to_tell": 2}, "mean_difference": 0.022, "mean_absolute_difference_as_percent_of_the_mean_size": 9.9, "mean_absolute_difference_in_changes_between_members_as_percent_of_their_mean_size": 5.6}, "RPBE against rev-vdW-DF2": {"on_each_member's_sign": {"agree": 4, "disagree": 0, "too_close_to_tell": 1}, "on_each_pair's_order": {"agree": 6, "disagree": 0, "too_close_to_tell": 4}, "mean_difference": -0.118, "mean_absolute_difference_as_percent_of_the_mean_size": 53.2, "mean_absolute_difference_in_changes_between_members_as_percent_of_their_mean_size": 27.8}}}, {"quantity": "the barrier, as the rise from the reactants to the highest of them, the top and the products, in eV", "methods_and_checks": ["Plane-wave PAW DFT. rev-vdW-DF2 made the structures and vibrations, from starts that learned potentials proposed, and r²SCAN+rVV10, optB88-vdW and RPBE are single points on those structures. optB88-vdW is close kin to rev-vdW-DF2, so their agreement shows little, and RPBE has no dispersion, so it binds large fragments too weakly. A star marks what is adsorbed. Each fragment is alone in its cell on a clean face, where a film that grows is crowded and rough. Energies are electronic, with no zero-point energy unless they say so. Against 15 barriers of small molecules on Ru, Rh, Ir and NiAl, derived from measurements (three are those of functionals that match molecular beams, one of them RPBE), the mean absolute error was 0.41 eV (46% of the mean size) in rev-vdW-DF2, 0.50 (55%) in r²SCAN+rVV10, 0.35 (39%) in optB88-vdW and 0.16 (18%) in RPBE. On average rev-vdW-DF2 put the 7 from the gas 0.56 eV (77%) too low, the 5 splittings on the surface 0.29 eV (31%) too low and the 3 recombinations 0.28 eV (22%) too high. In rev-vdW-DF2, 29 differences between them of over 0.2 eV (0.87 on average) were 58% off, and 86% had the right sign. So rev-vdW-DF2 missed our pass mark (0.2 eV and 25%, with differences under 50% off and 85% right in sign). RPBE met it. Trends between faces are barely tested. No measured case had a halogen, a precursor or a large ligand, or was on Mo or a silicide."], "members": [{"member": "Mo(110)", "rev-vdW-DF2": 0.32, "r²SCAN+rVV10": 0.31, "optB88-vdW": 0.33, "RPBE": 0.16}, {"member": "Mo(111)", "rev-vdW-DF2": 0.17, "r²SCAN+rVV10": 0.16, "optB88-vdW": 0.15, "RPBE": 0.1}, {"member": "Mo(321)", "rev-vdW-DF2": 0.22, "r²SCAN+rVV10": 0.2, "optB88-vdW": 0.3, "RPBE": 0.18}, {"member": "Ru(0001)", "rev-vdW-DF2": 0.05, "r²SCAN+rVV10": 0.07, "optB88-vdW": 0.05, "RPBE": 0.0}, {"member": "W(110)", "rev-vdW-DF2": 0.34, "r²SCAN+rVV10": 0.33, "optB88-vdW": 0.35, "RPBE": 0.17}], "agreement": {"margin": 0.05, "all methods but RPBE": {"on_each_member's_sign": {"agree": 4, "disagree": 0, "too_close_to_tell": 1}, "on_each_pair's_order": {"agree": 6, "disagree": 0, "too_close_to_tell": 4}}, "all methods": {"on_each_member's_sign": {"agree": 4, "disagree": 0, "too_close_to_tell": 1}, "on_each_pair's_order": {"agree": 6, "disagree": 0, "too_close_to_tell": 4}}, "r²SCAN+rVV10 against rev-vdW-DF2": {"on_each_member's_sign": {"agree": 4, "disagree": 0, "too_close_to_tell": 1}, "on_each_pair's_order": {"agree": 8, "disagree": 0, "too_close_to_tell": 2}, "mean_difference": -0.006, "mean_absolute_difference_as_percent_of_the_mean_size": 6.4, "mean_absolute_difference_in_changes_between_members_as_percent_of_their_mean_size": 11.0}, "optB88-vdW against rev-vdW-DF2": {"on_each_member's_sign": {"agree": 4, "disagree": 0, "too_close_to_tell": 1}, "on_each_pair's_order": {"agree": 6, "disagree": 0, "too_close_to_tell": 4}, "mean_difference": 0.016, "mean_absolute_difference_as_percent_of_the_mean_size": 10.9, "mean_absolute_difference_in_changes_between_members_as_percent_of_their_mean_size": 28.8}, "RPBE against rev-vdW-DF2": {"on_each_member's_sign": {"agree": 4, "disagree": 0, "too_close_to_tell": 1}, "on_each_pair's_order": {"agree": 6, "disagree": 0, "too_close_to_tell": 4}, "mean_difference": -0.098, "mean_absolute_difference_as_percent_of_the_mean_size": 44.5, "mean_absolute_difference_in_changes_between_members_as_percent_of_their_mean_size": 50.7}}}]}